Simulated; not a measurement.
{"formula": "Ba2MgSe3", "space_group": "Pnma", "property": "effective masses", "method": {"name": "r²SCAN+rVV10 without spin–orbit coupling or phonons, as the bare bands' conductivity masses, averaged over each edge's carriers at 300 K", "program": "The DFT code and BoltzTraP2 26.3.1", "known_error": "In our tests against HSE06 with spin–orbit coupling, r²SCAN's mean masses were 8% off for the electrons of 12 semiconductors and 13% off for the holes of nine, which were mostly too light."}, "notes": ["A carrier's mass is the harmonic mean over directions.", "The distance to the next band is the least at one k-point, among the states within 0.1 eV of the edge.", "The remaining notes are on the crystal's structure and ground state.", "The gap in r²SCAN+rVV10 is typically 20 to 30% too narrow, by our tests."], "values": {"electron_mass_mₑ": 0.47, "electron_masses_by_direction_mₑ": {"along b": 0.34, "along a": 0.5, "along c": 0.67}, "electron_density_of_states_mass_mₑ": 0.48, "effective_density_of_conduction_states_at_300_K_per_cm3": 8.3e+18, "conduction_bottom_at": "Γ", "distance_to_the_next_conduction_band_eV": 0.19, "hole_mass_mₑ": 1.2, "hole_masses_by_direction_mₑ": {"along c": 0.67, "along a": 1.3, "along b": 3.4}, "hole_density_of_states_mass_mₑ": 1.4, "effective_density_of_valence_states_at_300_K_per_cm3": 4.2e+19, "valence_top_at": "Γ", "distance_to_the_next_valence_band_eV": 0.0}, "structure": {"cell": {"a": 9.201, "b": 4.477, "c": 17.824}, "sites": [["Ba", "4c", 0.08, 0.25, 0.2137], ["Ba", "4c", 0.2363, 0.25, 0.9563], ["Mg", "4c", 0.1247, 0.25, 0.6319], ["Se", "4c", 0.0066, 0.25, 0.4018], ["Se", "4c", 0.1822, 0.25, 0.7728], ["Se", "4c", 0.3762, 0.25, 0.5723]], "relaxed_in": "r²SCAN+rVV10", "starting_structure": "a calculated one from the Alexandria database"}, "ground_state": {"method": "r²SCAN+rVV10", "program": "dft", "energy_above_hull_meV_per_atom": 0, "magnetic_order": "none"}, "run_times": {"this_property": ["r²SCAN+rVV10 single point with band energies, 6 runs (24 atoms, 12 k-points): from 15 s (bands at 24 k-points) to 93 s (bands at 320 k-points) on 16 vCPUs (AMD EPYC), summing to 5.9 min.", "BoltzTraP2, band interpolation and Boltzmann transport (24 atoms, 10 bands, 464 irreducible k-points): 14 s on 4 vCPUs (AMD EPYC).", "Together these used 96 vCPU-minutes."]}}